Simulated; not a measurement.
{"formula": "LaZn6Ga2", "space_group": "P4/mmm", "property": "Bader charges", "method": {"name": "r²SCAN, with Bader's analysis of the density", "program": "our DFT code", "known_error": "In our tests on over 100 crystals, our DFT code's and VASP's mean charges of an element differed by 0.01 e in the median, and by about 0.3 e at most, in perchlorates, where our DFT code's match a calculation with all the electrons."}, "notes": ["Sites are numbered by element in the order of the structure's list, and are given only where an element's atoms differ by 0.05 e or more.", "A Bader charge is not an oxidation state: in a salt it's usually smaller, and in an alloy it also counts how the atoms share the space.", "Our own script averages the atoms' charges, and gives any maximum of the density on a bond between two like atoms of a non-metal or metalloid to those atoms.", "Electrons between the atoms, as in an electride, count as an atom's unless the density has a maximum there."], "structure": {"cell": {"a": 4.191, "c": 8.779}, "sites": [["La", "1a", 0, 0, 0], ["Zn", "1b", 0, 0, 0.5], ["Zn", "1d", 0.5, 0.5, 0.5], ["Zn", "4i", 0, 0.5, 0.308], ["Ga", "2h", 0.5, 0.5, 0.1456]], "relaxed_in": "r²SCAN", "starting_structure": "a calculated one from the Alexandria database"}, "values": {"mean_charges_e": {"La": 1.42, "Zn": -0.06, "Ga": -0.52}, "charges_of_unlike_sites_e": {"Zn1": -0.11, "Zn2": 0.03, "Zn3": -0.08}, "mean_basin_volumes_Å3": {"La": 22.7, "Zn": 15.5, "Ga": 19.1}}, "ground_state": {"method": "r²SCAN", "program": "our DFT code", "energy_above_hull_meV_per_atom": 63, "magnetic_order": "none"}, "run_times": {"this_property": ["Our DFT code, r²SCAN single point with Bader charges (9 atoms, 576 k-points): 24 s on 4 vCPUs (AMD EPYC)."]}}